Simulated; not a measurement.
{"formula": "K2CrH5", "space_group": "P4/mmm", "property": "magnetic ordering temperature, exchange couplings and magnons", "method": {"name": "r²SCAN linear response, with a classical Monte Carlo", "program": "The DFT code and UppASD 6.0.2"}, "notes": ["The spins are turned slightly, with all the electrons free to relax, and the energy is mapped on E = −Σ J e·e over pairs of unit vectors, so a positive J favours parallel spins.", "The magnons are from linear spin-wave theory without anisotropy.", "The Curie–Weiss temperature is much rougher than an ordering temperature, and can have the wrong sign where couplings compete.", "A coupling's neighbours are the number of such pairs that an atom of its first site has, on average.", "With the same couplings, quantum spins S would have mean-field and Curie–Weiss temperatures (S + 1)/S times as large as these classical ones.", "The remaining notes are on the crystal's structure and ground state.", "r²SCAN can choose the wrong magnetic order, or give one to a crystal that really has none."], "caution": "Some of these results are doubtful; see the notes after them.", "structure": {"cell": {"a": 5.992, "c": 3.56}, "sites": [["K", "2e", 0, 0.5, 0.5], ["Cr", "1a", 0, 0, 0], ["H", "1b", 0, 0, 0.5], ["H", "4j", 0.2044, 0.2044, 0]], "relaxed_in": "r²SCAN", "starting_structure": "a calculated one, made by putting other elements into a structure from the Materials Project or the Crystallography Open Database and relaxing it with the learned potential PET-OMat"}, "values": {"neel_temperature_K": null, "mean_field_temperature_K": 212, "curie_weiss_temperature_K": -233, "model_keeps_the_order": true, "magnon_bandwidth_meV": 35, "fastest_magnon_speed_km_per_s": 19, "slowest_magnon_speed_km_per_s": 2.1, "mean_spins_with_what_they_induce_μB": {"Cr": 3.03}, "chief_couplings": [{"pair": "Cr–Cr", "distance_Å": 3.56, "neighbours": 2, "spins": "opposed", "J_meV": -28.2}, {"pair": "Cr–Cr", "distance_Å": 5.99, "neighbours": 4, "spins": "opposed", "J_meV": -0.25}, {"pair": "Cr–Cr", "distance_Å": 7.12, "neighbours": 2, "spins": "parallel", "J_meV": -1.1}]}, "ground_state": {"method": "r²SCAN", "program": "dft", "energy_above_hull_meV_per_atom": 0, "magnetic_order": "antiferromagnetic"}, "notes_on_the_results": {"notes": ["In this calculation it is an insulator.", "All of one atom's couplings add up to: Cr +54.8 meV. In such a sum each counts as positive where it favours this order. The model fades them out between 7 and 14 Å, and each sum is of the faded ones, though the chief couplings are given whole. In the model, parallel spins lie 57 meV per spin above this order, with the structure held.", "In the model this order is stable against every small turn, so no spiral, canting or other order lies lower.", "In a classical Monte Carlo (UppASD) it orders at 26 K, against 212 K in mean field. Its couplings of over a twentieth of the strongest join the spins only into chains. The Monte Carlo's figure then rests on what little holds the order together, and on the shape of the sample that was simulated, so it isn't given as a value. Whether and where the real crystal orders would also depend on quantum fluctuations and on the anisotropy, which is left out.", "The response is on a k-mesh of 125 points, with a smearing of 0.05 eV.", "For Cr, Mn, Fe and Ni, r²SCAN's couplings are usually too strong (judging by Alaei et al., arXiv:2504.15764). Classical spins order too low, which partly hides that in the temperature.", "The remaining notes are on the crystal's structure and ground state.", "Without a U, the gap in r²SCAN of a compound with moments on an open d shell can be several times too narrow."]}, "run_times": {"this_property": ["r²SCAN single point (16 atoms, 4×4×4 k-mesh, spin-polarised, light settings): 29 s on 4 vCPUs (Intel Xeon).", "r²SCAN single point with exchange couplings (16 atoms, 5×5×5 k-mesh, spin-polarised): 1.8 min on 16 vCPUs (Intel Xeon).", "UppASD, classical Heisenberg Monte Carlo temperature scan with the model's ground state and spin waves (2 spins and 106 couplings per cell, supercells of some thousands of spins): 2.4 min on 2 vCPUs (AMD EPYC).", "Together these used 35 vCPU-minutes."]}}